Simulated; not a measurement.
{"formula": "MoRu3", "space_group": "Imm2", "property": "orbital make-up of the electronic states", "method": {"name": "r²SCAN, with Löwdin's projections of the states", "program": "our DFT code", "known_error": "In our tests on 61 crystals, our DFT code and VASP agreed within 0.05 eV on a centre and 1 point on a share nine times in ten, but another choice of orbitals often changes a share by 10 to 60% of itself, and typically moves a centre by 0.1 eV, or by 0.3 for an early metal's d and 0.7 for a metal's p."}, "notes": ["Our DFT code projects the states on free atoms' orbitals, made orthogonal by Löwdin's method, and our own script averages over energy, so counts and shares are approximate.", "A shell's centre is the mean energy of the middle 80% of its filled states, over all its element's atoms, and its marks are the means around their 10% and 90% points. Its count includes its share of the bonds, so a formally empty shell has one too.", "Energies are from the Fermi level, and states are counted down to −12 eV, or −17 for Mo 4d. A shell may have gaps between its marks, so its centre is a mean and needn't be a level. Weight in a distant band can pull a mark far out, and the centre too.", "Densities of states are of both spins, and are converged to about 5%, except beside narrow peaks and in dips. Those at the Fermi level are averaged over about 0.1 eV, so beside a steep edge they take in its tail.", "The rest of the states lies in shells that aren't named, such as most elements' outer s, or in no orbital, as between the atoms. Most metals' empty p shells aren't projected on, so their neighbours' counts and shares take in part of that weight."], "caution": "The crystal's structure or ground state is in some doubt; see the notes after the results.", "values": {"filled_shells": {"Mo 4d": {"electrons_per_atom": 5.1, "centre_eV": -2.96, "lower_mark_eV": -5.4, "upper_mark_eV": -0.6}, "Ru 4d": {"electrons_per_atom": 7.2, "centre_eV": -3.03, "lower_mark_eV": -5.4, "upper_mark_eV": -0.9}}, "states_at_the_fermi_level_per_eV_per_atom": 0.83, "mean_states_per_eV_per_atom_in_ranges_from_the_fermi_level": {"−1.5 to 0 eV": 1.07, "−0.3 to 0 eV": 0.81, "0 to 0.3 eV": 0.85, "0 to 1.5 eV": 0.86}, "shares_at_the_fermi_level_percent": {"Ru 4d": 64, "Mo 4d": 28, "the rest": 8}, "states_at_the_fermi_level_per_eV_per_atom_of_its_element": {"Mo 4d": 0.91, "Ru 4d": 0.7}}, "structure": {"cell": {"a": 2.733, "b": 8.647, "c": 4.731}, "sites": [["Mo", "2a", 0, 0, 0], ["Ru", "2b", 0, 0.5, 0.0032], ["Ru", "4d", 0, 0.2483, 0.6708]], "relaxed_in": "r²SCAN", "starting_structure": "a calculated one from the Alexandria database"}, "ground_state": {"method": "r²SCAN", "program": "our DFT code", "energy_above_hull_meV_per_atom": 32, "magnetic_order": "none"}, "notes_on_the_results": {"notes": ["Within 1.5 eV of the Fermi level the density of states, per eV and atom and averaged over about 0.1 eV, is highest (1.54) at −1.30 eV. It stays above half of that from −2.93 to +0.53 eV. Within 1.5 eV of the Fermi level it is lowest (0.72) at +0.90 eV.", "The remaining notes are on the crystal's structure and ground state.", "The crystal lies 32 meV per atom above another structure of this formula, one from the Materials Project in space group P6_3/mmc."]}, "run_times": {"this_property": ["Our DFT code, r²SCAN single point with density of states (4 atoms, 14×14×14 k-mesh, 25×25×25 k-mesh for the density of states): 27 s on 16 vCPUs (AMD EPYC)."]}}